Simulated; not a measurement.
{"formula": "Fr3MoH8", "space_group": "I-42m", "property": "band gap", "method": {"name": "HSE06, without phonons or spin–orbit coupling", "program": "dft", "known_error": "In our one test on a magnet of a 4d or 5d metal HSE06's gap was about 2 eV wider than the measured one, and in 44 magnetic insulators of 3d metals it missed by 0.7 eV on average."}, "notes": ["Whether the gap is direct is judged in the zone of the magnetic cell, which is twice as large as the crystal's primitive cell and folds its bands.", "Excitations within a partly filled d shell can absorb light far below this gap.", "Spin–orbit coupling, which is left out, may change this gap.", "An atomic sphere holds only a third to three quarters of a 4d or 5d ion's spin.", "The remaining notes are on the crystal's structure and ground state.", "Nearly all the compounds of Fr from which the hull is built are copies of like elements' compounds, so a missing competing phase is likelier than usual.", "r²SCAN can choose the wrong magnetic order, or give one to a crystal that really has none."], "values": {"band_gap_eV": 2.74, "gap_type": "indirect", "least_direct_gap_eV": 2.81, "band_gap_with_spin_orbit_eV": null, "sizes_of_the_largest_moments_within_atomic_spheres_μB": {"Mo": 0.4}}, "structure": {"cell": {"a": 7.065, "c": 8.978}, "sites": [["Fr", "2a", 0, 0, 0], ["Fr", "4d", 0, 0.5, 0.25], ["Mo", "2b", 0, 0, 0.5], ["H", "8i", 0.0971, 0.0971, 0.3375], ["H", "8i", 0.1765, 0.1765, 0.5506]], "relaxed_in": "r²SCAN", "starting_structure": "a guess, made by putting other elements into another crystal's structure, with its cell estimated from like compounds, by learned potentials and a fit to DFT's volumes"}, "ground_state": {"method": "r²SCAN", "program": "dft", "energy_above_hull_meV_per_atom": 0, "band_gap_eV": 1.83, "band_gap_with_spin_orbit_eV": 1.82, "magnetic_order": "antiferromagnetic"}, "notes_on_the_results": {"notes": ["HSE06 with spin–orbit coupling isn't set up here for magnets. The change that the coupling makes in r²SCAN would leave a gap of 2.74 eV, but what it does to this partly filled shell there needn't hold in HSE06."]}, "run_times": {"this_property": ["HSE06 single point with band energies (24 atoms, 18 k-points, bands at 4 k-points, spin-polarised): 39 s on 32 vCPUs (Intel Xeon)."]}}